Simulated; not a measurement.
{"formula": "AgBiSCl2", "space_group": "Cmcm", "property": "point defect", "of": {"defect": "Pb on Bi's site"}, "method": {"name": "HSE06 supercell at one k-point, with the atoms held where r²SCAN left them after a search in PBEsol, and corrected for its size", "program": "VASP 6.6.1, with our DFT code for the band gap and the permittivities, and pydefect 0.10.1 for the correction"}, "notes": ["Charges from +1 to −1 were calculated, in a supercell of 50 atoms whose images lie 11.3 Å apart. There, at one mean-value k-point, away from Γ, VASP relaxed eight defect structures with PBEsol, and then, with r²SCAN, the best at each charge that the defect held. A relaxation stops, often at its first step in the second functional, once it is predicted to gain under 4 meV more in the first or 8 meV in the second, and that gain is counted. One that runs out of steps may have up to 50 meV left. The size correction (after Kumagai and Oba) uses a static permittivity taken as 14 to 166 by axis. In our DFT code's perturbation theory with r²SCAN a polar vibration is too near zero in frequency to fix the permittivity, and that vibration is taken as real and very soft.", "Spin–orbit coupling is left out, and could move a level in the 6p shell of Pb by half an eV or more, though hardly one in its 6s shell.", "Only the nearest neighbours are listed, so longer bonds may be left out.", "The remaining notes are on the crystal's structure and ground state.", "r²SCAN puts Cu's and Ag's filled d levels too high, so such a compound's gap is typically 1 to 2 eV too narrow, and can close.", "With spin–orbit coupling a gap in r²SCAN is usually too narrow, so it needn't be nearer the real one than the gap without."], "caution": "Some of these results are doubtful; see the notes after them.", "values": {"host_band_gap_eV": 1.96, "stable_charges": [0, -1], "further_charges_may_be_stable": true, "transition_levels": [{"charges": "0/-1", "above_valence_band_eV": null, "below_conduction_band_eV": null}]}, "structure": {"cell": {"a": 4.022, "b": 13.846, "c": 8.741}, "sites": [["Ag", "4a", 0, 0, 0], ["Bi", "4c", 0, 0.2911, 0.25], ["S", "4c", 0, 0.9186, 0.25], ["Cl", "8f", 0, 0.3427, 0.5614]], "relaxed_in": "r²SCAN", "starting_structure": "a measured one from the Crystallography Open Database"}, "ground_state": {"method": "r²SCAN", "program": "our DFT code", "energy_above_hull_meV_per_atom": 0, "magnetic_order": "none"}, "notes_on_the_results": {"notes": ["VASP then ran HSE06 on two of the defect's structures and on the perfect cell, with the atoms held. Those are the states that were stable in r²SCAN or might become so, and the hybrid hasn't tested any other charge. The valence-band top is the perfect cell's highest level, moved by r²SCAN's step from its k-point to the true top, and the gap of 2.0 eV is HSE06's by our DFT code. These values leave out spin–orbit coupling, which narrows the ground state's gap by 0.39 eV.", "As the Fermi level rises through the gap, the defect's charge goes from 0 to −1. (0/−1) isn't settled: at a charge of 0, the search for a trapped hole found only one that has at most a quarter of its orbital on any one atom, and whose depth this method can't give. Such a carrier can still be a small polaron that one atom shares with its neighbours. By r²SCAN or r²SCAN+rVV10, with the self-interaction taken out, most that we examined had over two thirds of their orbital on seven atoms. It isn't known whether the defect can turn positive.", "Counting from the valence-band top, the study from r²SCAN's energies, in the same gap, has (0/−1) not settled.", "At a charge of −1, it has 2 S at 2.83 Å and 6 Cl at 2.96 to 3.20 Å, where Bi had 2 S at 2.68 Å and 6 Cl at 2.81 to 3.19 Å.", "In HSE06 some of the charge is in a band at a charge of 0, so that state is left out.", "These further numbers aren't settled. A state at a charge of 0 isn't counted, since some of the charge is in a band. If it is counted, then by HSE06's own states, at 0 and −1, (0/−1) lies 0.08 eV above the valence-band top. The energy of a hole in a wide orbital depends on the cell. At its one k-point, the perfect crystal's highest filled level lies 0.09 eV below the valence-band top, and the hole gains up to 0.11 eV by exchange with itself."], "on_the_method": {"known_error": "Only two deep acceptors' levels were checked, which were 0.06 and 0.13 eV deeper than measured."}}, "run_times": {"this_property": ["Our DFT code, r²SCAN single point, 2 runs (10 atoms): 8 s (40 k-points) and 18 s (162 k-points) on 4 vCPUs (AMD EPYC).", "Our DFT code, HSE06 single point with band energies (10 atoms, 81 k-points, bands at 2 k-points): 68 s on 16 vCPUs (AMD EPYC).", "Our DFT code, r²SCAN single point with band energies (10 atoms, 96 k-points, bands at 4 k-points): 12 s on 4 vCPUs (Intel Xeon).", "Our DFT code, r²SCAN DFPT Γ-point phonons, permittivity and Born charges with their ground state (10 atoms, 120 k-points, further k-points of its own for the field's response): 61 s on 16 vCPUs (AMD EPYC).", "Our DFT code, r²SCAN DFPT Γ-point phonons with their ground state (10 atoms, 400 k-points): 73 s on 16 vCPUs (AMD EPYC).", "pydefect, finite-size charge corrections, 11 runs: 2 to 4 s each on 4 vCPUs, summing to 30 s.", "Its runs, timed or not, include those on the perfect crystal, and the semilocal search for the defect's structures."]}}